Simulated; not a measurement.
{"formula": "Ba2CoRhO6", "space_group": "I4/mmm", "property": "magnetic ordering temperature, exchange couplings and magnons", "method": {"name": "r²SCAN linear response, with a classical Monte Carlo", "program": "The DFT code and UppASD 6.0.2", "known_error": "For each of ten metals of 3d elements in our tests, it gave too high an ordering temperature, by a factor of up to two, and for SrFeO₃ by four."}, "notes": ["These values belong to the calculated collinear order, which may well not be the real one, and another order would have others.", "The spins are turned slightly, with all the electrons free to relax, and the energy is mapped on E = −Σ J e·e over pairs of unit vectors, so a positive J favours parallel spins.", "The response is on a k-mesh of 729 points, with 112 empty bands and a smearing of 0.1 eV.", "The response leaves out the U with which the crystal was relaxed.", "The model leaves out anisotropy, which can hold a collinear order against a small gain.", "The Curie–Weiss temperature is much rougher than an ordering temperature, and can have the wrong sign where couplings compete.", "A coupling's neighbours are the number of such pairs that an atom of its first site has, on average.", "An element's sites are numbered as they come in the structure.", "The remaining notes are on the crystal's structure and ground state.", "r²SCAN+U can choose the wrong magnetic order, or give one to a crystal that really has none."], "caution": "Some of these results are doubtful; see the notes after them.", "values": {"model_keeps_the_order": false, "mean_spins_with_what_they_induce_μB": {"Co": 5.98}}, "structure": {"cell": {"a": 5.738, "c": 7.797}, "sites": [["Ba", "4d", 0, 0.5, 0.25], ["Co", "2a", 0, 0, 0], ["Rh", "2b", 0, 0, 0.5], ["O", "4e", 0, 0, 0.2438], ["O", "8h", 0.2586, 0.2586, 0]], "relaxed_in": "r²SCAN+U (U = 2.3 eV on Co)", "starting_structure": "a calculated one from the Alexandria database"}, "ground_state": {"method": "r²SCAN+U", "program": "dft", "energy_above_hull_meV_per_atom": 29, "magnetic_order": "ferromagnetic", "kind_of_order_is_decided_in_this_method": false}, "notes_on_the_results": {"notes": ["An oxide or a halide without a gap is often a false metal, whose couplings can be far from the real crystal's.", "In this calculation it is a metal. The moments on Rh (1.04 μB), O1 (0.30 μB) and O2 (0.26 μB) count as induced, and not as spins.", "All of one atom's couplings add up to: Co +40.6 meV. The model fades them out between 7 and 14 Å, and each sum is of the faded ones, though the chief couplings are given whole.", "Cooled in UppASD, the model ends in another collinear order, 14 meV per spin below this order. That gain is 40.7% of the cooled state's energy. In that state the Co–Co pairs at 5.63 Å that are parallel in this order have a mean cosine of 0.00, and the Co–Co pairs at 8.11 Å that are parallel in this order have a mean cosine of −1.00.", "In a classical Monte Carlo (UppASD) the cooled state orders at 152 K, against 265 K in mean field. Since that state isn't the collinear order that was calculated, neither of its temperatures is given as a value. Couplings from small turns may not hold so far from the calculated order, so they suggest only that turning some spins would lower it.", "The remaining notes are on the crystal's structure and ground state.", "The Co and Rh ions lie on a symmetry axis and, by a rough count from the net moment, may have their d level partly filled, and no run started from a Jahn–Teller distortion that alternates from ion to ion. So r²SCAN+U could have missed a gap that needs such a distortion, or an order of the orbitals or charges.", "The crystal comes out as a metal with its U, which suits insulators: a U favours moments, and an order of charges or orbitals that would open a gap can be missed.", "The ground state leaves out spin–orbit coupling, which is strong on Rh, and can change or remove the moments, and with them the order and any gap."]}, "run_times": {"this_property": ["r²SCAN single point (10 atoms, 5×5×5 k-mesh, spin-polarised, light settings): 20 s on 4 vCPUs (Intel Xeon).", "r²SCAN single point with exchange couplings (10 atoms, 9×9×9 k-mesh, spin-polarised): 4.0 min on 16 vCPUs (AMD EPYC).", "UppASD, classical Heisenberg Monte Carlo temperature scan with the model's ground state (1 spin and 43 couplings per cell, supercells of some thousands of spins): 28 s on 16 vCPUs (Intel Xeon).", "Together these used 72 vCPU-minutes."]}}